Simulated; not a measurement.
{"formula": "Ca2Pd5Sn", "space_group": "I4mm", "property": "electric field gradients and quadrupole couplings", "method": {"name": "r²SCAN", "program": "our DFT code", "known_error": "In our tests on 74 crystals, 83 quadrupole couplings of various elements lay typically 10% from the measured ones, and within 25% four times in five, though small ones can be far off."}, "notes": ["The gradients are for atoms at rest. Vzz is the tensor's principal value of largest size. A coupling is the size of eQVzz/h, for the isotope's tabulated quadrupole moment Q (Stone, IAEA, INDC(NDS)-0833, 2021). A site's number counts its element's sites in the structure's order.", "Spin–orbit coupling is left out, which can move the gradients at and beside Sn. In our tests it moved some heavy elements' by next to nothing, and Bi's in Bi₂Se₃ by over half."], "caution": "Some of these results are doubtful; see the notes after them.", "structure": {"cell": {"a": 6.352, "c": 7.152}, "sites": [["Ca", "4b", 0, 0.5, 0], ["Pd", "2a", 0, 0, 0.0284], ["Pd", "8c", 0.2236, 0.2236, 0.7447], ["Sn", "2a", 0, 0, 0.4278]], "relaxed_in": "r²SCAN", "starting_structure": "a calculated one from the Alexandria database"}, "values": {"sites": {"Ca": {"Vzz_1e21_V_per_m2": 1.08, "asymmetry": 0.21, "Vzz_axis": "along c", "isotope": "43Ca", "quadrupole_coupling_size_MHz": 1.06, "highest_NQR_line_MHz": 0.227}, "Pd1": {"Vzz_1e21_V_per_m2": -1.6, "asymmetry": 0.0, "isotope": "105Pd", "quadrupole_coupling_size_MHz": 25.5, "highest_NQR_line_MHz": 7.65}, "Pd2": {"Vzz_1e21_V_per_m2": -8.92, "asymmetry": 0.68, "isotope": "105Pd", "quadrupole_coupling_size_MHz": 142, "highest_NQR_line_MHz": 39.7}, "Sn": {"Vzz_1e21_V_per_m2": 6.61, "asymmetry": 0.0}}}, "ground_state": {"method": "r²SCAN", "program": "our DFT code", "energy_above_hull_meV_per_atom": 71, "magnetic_order": "none"}, "notes_on_the_results": {"notes": ["The gradient at Pd1 and Pd2 is what is left of large parts that cancel. In our repeats of gradients over 0.3 × 10²¹ V/m² that passed our other checks, our DFT code's and VASP's sizes differed by over a quarter at 3 of 36 sites of Pd and 12 of 55 of Pt.", "At Pd1, Pd2 and Sn, a coarser mesh of k-points may change the gradient by up to a quarter, or by 0.04 × 10²¹ V/m² where it is small."]}, "run_times": {"this_property": ["Our DFT code, r²SCAN single point with electric field gradients (8 atoms, 14×14×14 k-mesh): 16 s on 16 vCPUs (AMD EPYC).", "Our DFT code, r²SCAN single point with electric field gradients (8 atoms, 11×11×11 k-mesh): 43 s on 4 vCPUs (AMD EPYC).", "Together these used 7.1 vCPU-minutes."]}}